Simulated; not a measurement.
{"formula": "Ti6CoTe2", "space_group": "P-62m", "property": "optical response and colour of a metal", "method": {"name": "r²SCAN", "program": "dft", "known_error": "In our tests on 21 metals, its reflectance near 633 nm missed the measured one by 4 percentage points in the median, but by 19 to 28 in copper, TiN and AuAl₂, and in an earlier test by 38 in VN."}, "notes": ["The spectrum is that of independent particles, without local fields or spin–orbit coupling. The free electrons' damping isn't calculated, but taken as 0.1 eV. The transitions between bands are smeared by 0.1 eV, and their lifetimes, which would smooth peaks and dips, are left out.", "A reflectance is a flat surface's at normal incidence, and the colour is that of its mirror reflection in daylight. They and ε are means over polarisations. The film is free-standing and has that mean ε, and the sunlight is AM1.5G. The sphere is far smaller than the wavelength, and a value for a range is a mean over photon energy. The dip is the lowest clear local minimum from 390 to 750 nm, and its place is only rough.", "The lowest plasmon is taken as the first energy at which ε₁ rises through zero with an ε₂ under 2, or under 5 if that zero is sharp. The strongest peak of energy loss can lie far higher. Over 8 eV ε₁ often grazes zero, so the plasmon can be many eV wide, and another zero could have counted. Its energy hasn't been tested against measurement."], "values": {"unscreened_plasma_energy_of_free_electrons_eV": 2.69, "least_unscreened_plasma_energy_over_polarisations_eV": 1.41, "polarisation_of_plasmon_and_onset": "along c", "lowest_plasmon_eV": 18.07, "interband_onset_eV": null, "reflectance_percent": {"450 nm": 51, "550 nm": 48, "633 nm": 55, "650 nm": 56}, "permittivity_at_633_nm": {"ε1": 0.1, "ε2": 21}, "dip_in_reflectance": {"wavelength_nm": 540, "reflectance_percent": 48}, "interband_ε2": {"0.5 eV": 33, "0.75 eV": 52, "1 eV": 44, "1.25 eV": 35, "1.5 eV": 27, "2 eV": 20, "3 eV": 23, "5 eV": 7.6}, "colour_CIELAB": {"L*": 76, "a*": 5, "b*": -2, "C*": 5}, "sunlight_absorbed_by_an_opaque_piece_percent": 43, "daylight_through_a_10_nm_film_percent": 24, "width_of_hyperbolic_range_eV": 0.0, "absorption_of_a_small_sphere_in_water_um2_per_um3": {"400 to 700 nm": 12, "700 to 1350 nm": 4.3}, "mean_interband_ε2_from_800_to_2500_nm": 39}, "structure": {"cell": {"a": 7.209, "c": 3.447}, "sites": [["Ti", "3f", 0.3972, 0, 0], ["Ti", "3g", 0.7646, 0, 0.5], ["Co", "1a", 0, 0, 0], ["Te", "2d", "1/3", "2/3", 0.5]], "relaxed_in": "r²SCAN", "starting_structure": "a calculated one from the Open Quantum Materials Database"}, "ground_state": {"method": "r²SCAN", "program": "dft", "energy_above_hull_meV_per_atom": 26, "magnetic_order": "none"}, "notes_on_the_results": {"notes": ["The free electrons' plasma energy is 2.69 eV (1.4 across c and 4.2 along c). The plasmon is given for light polarised along c, where the crystal conducts best. That polarisation's ε₁ first rises through zero at 0.61 eV, but with an ε₂ of 35 that is too damped to count as a plasmon. The lowest zero that is sharp, or has little loss, is the plasmon at 18.07 eV.", "Up to 8 eV, the mean ε₂ of the transitions between bands has local peaks of 51 at 0.8 eV and 24 at 2.9 eV. For light polarised along c, the ε₂ of the transitions between bands is already over 1 at 0.3 eV, the lowest energy that is looked at, so no onset is given. A clear window, in which it stays under 1 just above the plasmon, is looked for only where the plasmon lies under 5 eV.", "At 633 nm, by axis, ε is 0.96 + 22i across c and −1.6 + 19i along c.", "The absorption of a small sphere of it in water has no strong, clear peak between 0.5 and 5 eV, but rises to 58 μm² per μm³ by 5 eV. The sphere's plasmon needs ε₁ near −3.5 and a small ε₂.", "From 1.62 eV to 2.15 eV, ε₁ is negative for one polarisation and positive for another, and that is the widest of several such stretches. But to count as hyperbolic it has to be larger in size than ε₂ in both, and no such range is 0.05 eV wide. Within that stretch it comes nearest at 1.72 eV, where ε is 4.7 + 28i across c and −4.4 + 27i along c."]}, "run_times": {"this_property": ["r²SCAN single point with independent-particle optics (9 atoms, 468 k-points, 144 bands, k·p interpolation between the k-points): 1.9 min on 4 vCPUs (AMD EPYC)."]}}